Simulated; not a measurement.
{"formula": "W2MoSe2S4", "space_group": "P-6m2", "property": "point defect", "of": {"defect": "Mn on W's site"}, "method": {"name": "HSE06 supercell at one k-point, with the atoms held where r²SCAN+rVV10 left them after a search in PBEsol, and corrected for its size", "program": "VASP 6.6.1, with our DFT code for the band gap and the permittivities, and pydefect 0.10.1 for the correction", "known_error": "Twelve levels of V to Ni in five semiconductors, none an oxide or halide, lay 0.2 eV too near the valence band on average and up to 0.75."}, "notes": ["Charges from +3 to −1 were calculated, in a supercell of 81 atoms whose images lie 9.6 Å apart. There, at one mean-value k-point, away from Γ, VASP relaxed 26 defect structures with PBEsol, and then, with r²SCAN+rVV10, the best at each charge that the defect held. A relaxation stops, often at its first step in the second functional, once it is predicted to gain under 4 meV more in the first or 8 meV in the second, and that gain is counted. One that runs out of steps may have up to 50 meV left. The size correction (after Kumagai and Oba) uses a static permittivity of 5.1 to 14.0 by axis.", "Only the nearest neighbours are listed, so longer bonds may be left out.", "The remaining notes are on the crystal's structure and ground state.", "The gap in r²SCAN+rVV10 is typically 20 to 30% too narrow, by our tests."], "caution": "Some of these results are doubtful; see the notes after them.", "values": {"host_band_gap_eV": 1.48, "stable_charges": null, "transition_levels": [{"charges": "0/-1", "above_valence_band_eV": null, "below_conduction_band_eV": null}]}, "structure": {"cell": {"a": 3.21, "c": 19.655}, "sites": [["W", "2g", 0, 0, 0.327], ["Mo", "1c", "1/3", "2/3", 0], ["Se", "2g", 0, 0, 0.086], ["S", "2h", "1/3", "2/3", 0.2481], ["S", "2h", "1/3", "2/3", 0.4058]], "relaxed_in": "r²SCAN+rVV10", "starting_structure": "a calculated one from the Alexandria database"}, "ground_state": {"method": "r²SCAN+rVV10", "program": "our DFT code", "energy_above_hull_meV_per_atom": 20, "magnetic_order": "none"}, "notes_on_the_results": {"notes": ["VASP then ran HSE06 on three of the defect's structures and on the perfect cell, with the atoms held. Those are the states that were stable in r²SCAN or might become so, with any other spin that lay lowest in PBEsol but that neither of the two could hold, and the hybrid hasn't tested any other charge. The valence-band top is the perfect cell's highest level, moved by r²SCAN's step from its k-point to the true top, and the gap of 1.5 eV is HSE06's by our DFT code. These values leave out spin–orbit coupling, which narrows the ground state's gap by 0.05 eV.", "As the Fermi level rises through the gap, the defect's charge seems to go from 0 to −1. (0/−1) isn't settled, and came out 0.87 eV above the valence-band top and 0.61 eV below the conduction-band bottom. No positive state was found to be stable in the gap.", "Counting from the valence-band top, the study from r²SCAN+rVV10's energies, in the same gap, has (+1/0) at 0.11 eV; (0/−1) at 0.92 eV.", "At a charge of 0, with one unpaired electron and 61% of the atoms' spin on one Mn, it has 6 S at 2.31 to 2.33 Å, where W had 6 S at 2.42 Å. At a charge of −1, with two unpaired electrons and 71% of the atoms' spin on one Mn, it has 6 S at 2.31 to 2.34 Å, where W had 6 S at 2.42 Å.", "Where Mn has a partly filled d or f shell, its levels are less sure, since its structures and spins come from semilocal functionals, and a hybrid too can misplace such a shell. At a charge of 0 the host's own atoms have taken moments in the hybrid, which the runs without spin lack. That can make it far too stable, so these levels and energies can't be trusted."]}, "run_times": {"this_property": ["Our DFT code, r²SCAN single point, 2 runs (9 atoms): 16 s (98 k-points) and 18 s (288 k-points) on 4 vCPUs (AMD EPYC).", "Our DFT code, r²SCAN single point with band energies, 3 runs (9 atoms, 98 k-points): from 13 s (bands at 28 k-points) to 22 s (bands at 67 k-points) on 4 vCPUs (AMD EPYC), summing to 48 s.", "Our DFT code, HSE06 single point with band energies (9 atoms, 162 k-points, bands at 1 k-point): 62 s on 16 vCPUs (Intel Xeon).", "Our DFT code, r²SCAN single point with band energies (9 atoms, 162 k-points, bands at 4 k-points): 8 s on 4 vCPUs (Intel Xeon).", "Our DFT code, r²SCAN DFPT Γ-point phonons, permittivity and Born charges with their ground state (9 atoms, 200 k-points, further k-points of its own for the field's response): 52 s on 16 vCPUs (Intel Xeon).", "pydefect, finite-size charge corrections, 28 runs: 2 to 4 s each on 4 vCPUs, summing to 74 s.", "Its runs, timed or not, include those on the perfect crystal, and the semilocal search for the defect's structures."]}}